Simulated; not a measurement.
{"property": "segregation of a dopant, solute or vacancy to a planar fault", "host": "Ir", "host_structure": "fcc", "fault": "intrinsic stacking fault on (1 1 1)", "guest": "Fe on a site of Ir", "series": ["Guests on sites of Ir at the intrinsic stacking fault on (1 1 1) in fcc Ir"], "definition": "A segregation energy is that of the cell with the guest at a site, less that with it at the reference, 12.2 Å from the fault's middle. A negative one means that the fault binds the guest.", "method": "r²SCAN, with plane waves and PAW, in a fixed periodic cell of 132 sites, in which the faults lie 24 Å apart and the guest 9.4 Å from its images. The learned potential PET-MAD, which knows no charge, relaxed 15 starts, with the guest or its neighbours pushed off each site. r²SCAN relaxed every atom, from each ideal site, keeping each start's symmetry. The plane waves faded out smoothly about a cutoff of 570 eV, with Gaussian smearing of 0.2 eV, and energies are taken to zero width. It was relaxed on 4×4×1 k-points, and its energy is on 7×7×2. The DFT code's search for lower electronic states ran on each final structure, on the coarser mesh, and included magnetic ones. PBEsol and RPBE repeated the main sites as single points on r²SCAN's structures, at 390 and 390 eV. The structures were scaled by 0.996 for PBEsol and 1.011 for RPBE, which brings the pure host to that functional's own volume. There is no spin–orbit coupling, and no vibration or temperature. Neighbours are listed out to 3.32 Å, or to 1.22 times the nearest one's distance if that is more.", "known_errors": "No segregation energy has been checked directly. The changes that they imply in an intrinsic fault's energy missed their check against four measured alloys of Cu and Ag, with 5 to 10% of solute: all fell, as measured, but the median error was 75% (8 mJ/m²), and the three of Cu fell too far. Wider or longer cells, or denser k-meshes, moved the energies of ten substitutional solutes in nonmagnetic elemental metals by 0.005 eV (5%) on average, and at most by 0.02. Larger cells weren't tried in compounds. A search with three times the starts and no symmetry changed one of 13 cases drawn at random, none of them an interstitial, by over 0.01 eV. That was Ni in TiN, by 0.06, which can leave its site in several directions. A metal's expansion is an estimate, corrected by the finer mesh's stress and a guessed stiffness, and can differ by 0.05 Å from its relaxed structure's.", "segregation_energy_on_the_site_nearest_the_fault's_middle_eV": {"r2SCAN": -0.291, "PBEsol": -0.233, "RPBE": -0.234}, "agreement": "The methods agree on the sign. They span 0.058, or 23% of their mean size.", "sites": [{"height_ang": -1.12, "segregation_energy_eV": {"r2SCAN": -0.291, "PBEsol": -0.233, "RPBE": -0.234}, "r2SCAN": {"without_the_guest": {"stacking": "hexagonal", "neighbours_ang": "9 Ir at 2.718, 3 Ir at 2.741", "bader_charge_e": -0.02}, "neighbours_ang": "3 Ir at 2.699, 6 Ir at 2.705, 3 Ir at 2.711", "move_off_the_site_ang": 0.03, "bader_charge_e": 0.89, "moment_muB": 3.2, "segregation_on_the_coarser_mesh_eV": -0.336}}, {"height_ang": -3.34, "segregation_energy_eV": {"r2SCAN": -0.135, "PBEsol": -0.091, "RPBE": -0.095}, "r2SCAN": {"without_the_guest": {"stacking": "cubic", "neighbours_ang": "6 Ir at 2.715, 6 Ir at 2.719", "bader_charge_e": 0.02}, "neighbours_ang": "3 Ir at 2.688, 6 Ir at 2.695, 3 Ir at 2.715", "move_off_the_site_ang": 0.02, "bader_charge_e": 0.9, "moment_muB": 3.18, "segregation_on_the_coarser_mesh_eV": -0.142}}, {"height_ang": -5.55, "segregation_energy_eV": {"r2SCAN": 0.022}, "r2SCAN": {"without_the_guest": {"stacking": "cubic", "neighbours_ang": "3 Ir at 2.713, 9 Ir at 2.720", "bader_charge_e": 0.0}, "neighbours_ang": "9 Ir at 2.700, 3 Ir at 2.705", "move_off_the_site_ang": 0.0, "bader_charge_e": 0.88, "moment_muB": 3.15, "segregation_on_the_coarser_mesh_eV": 0.039}}, {"height_ang": -10.0, "segregation_energy_eV": {"r2SCAN": -0.009}, "r2SCAN": {"without_the_guest": {"stacking": "cubic", "neighbours_ang": "12 Ir at 2.719", "bader_charge_e": 0.0}, "neighbours_ang": "6 Ir at 2.699, 6 Ir at 2.705", "move_off_the_site_ang": 0.0, "bader_charge_e": 0.89, "moment_muB": 3.16, "segregation_on_the_coarser_mesh_eV": -0.007}}, {"height_ang": -12.22, "role": "the reference", "stands_at_eV": 0.0, "r2SCAN": {"without_the_guest": {"stacking": "cubic", "neighbours_ang": "12 Ir at 2.719", "bader_charge_e": 0.0}, "neighbours_ang": "6 Ir at 2.699, 6 Ir at 2.705", "move_off_the_site_ang": 0.0, "bader_charge_e": 0.89, "moment_muB": 3.16}}], "change_in_the_fault's_energy_for_each_percent_of_those_sites_mJ_per_m2": {"about": "It's an estimate for dilute guests spread at random, with no segregation. One part sums the energies on the 6 atomic planes of Ir nearest the fault, and is uncertain by about 1.4, from the reference alone. The other is from the clean fault's energies in the DFT code under biaxial strains of ±2%, as each per cent changes the lattice by −0.036%, taken as alike along all axes.", "r2SCAN": -19.6, "its_parts": {"from_the_sites": -20.2, "from_the_lattice": 0.6}}, "relaxation_volume_at_the_reference_from_the_cell's_pressure_r2SCAN_ang3": -1.5, "clean_fault_r2SCAN": {"energy_mJ_per_m2": 437, "expansion_along_the_normal_ang": 0.01, "volume_for_each_site_ang3": 14.22}, "perfect_crystal_r2SCAN": {"space_group": "Fm-3m (225)", "unstrained_cell_to_which_the_indices_refer": {"a_ang": 3.845, "b_ang": 3.845, "c_ang": 3.845, "alpha": 90.0, "beta": 90.0, "gamma": 90.0}, "bulk_modulus_at_fixed_shape_and_sites_GPa": 377}, "structures_r2SCAN": {"about": "The atoms are those nearest the guest, in Å from it, with z along the fault's normal.", "cell_ang": [[8.157, -4.709, 0.0], [0.0, 9.419, 0.0], [0.0, 0.0, 24.431]], "at_a_height_of_-1.12_ang": ["Fe 0.000 0.000 0.000", "Ir 1.360 0.785 2.195", "Ir 0.000 -1.571 2.195", "Ir -1.360 0.785 2.195", "Ir 1.348 2.345 -0.023", "Ir 2.705 -0.005 -0.023", "Ir -1.357 -2.340 -0.023", "Ir 1.357 -2.340 -0.023", "Ir -2.705 -0.005 -0.023", "Ir -1.348 2.345 -0.023", "Ir 1.350 0.779 -2.219", "Ir 0.000 -1.558 -2.219", "Ir -1.350 0.779 -2.219", "Ir -2.715 -1.568 2.215", "Ir 2.715 -1.568 2.215", "Ir 0.000 3.135 2.215", "Ir -2.710 -1.564 -2.229", "Ir 2.710 -1.564 -2.229", "Ir 0.000 3.129 -2.229", "Ir 0.000 0.000 4.414", "Ir 2.718 3.137 2.217", "Ir 4.076 0.785 2.217", "Ir -1.358 -3.922 2.217", "Ir 1.358 -3.922 2.217", "Ir -4.076 0.785 2.217", "Ir -2.718 3.137 2.217", "Ir -4.077 -2.354 -0.023", "Ir 0.000 4.708 -0.023", "Ir 4.077 -2.354 -0.023", "Ir 2.720 3.135 -2.232"], "at_the_reference": ["Fe 0.000 0.000 0.000", "Ir 1.350 2.338 0.000", "Ir 2.699 0.000 0.000", "Ir -1.350 -2.338 0.000", "Ir 1.350 -2.338 0.000", "Ir -2.699 0.000 0.000", "Ir -1.350 2.338 0.000", "Ir 1.351 0.780 -2.209", "Ir -1.351 -0.780 2.209", "Ir 1.351 -0.780 2.209", "Ir 0.000 -1.560 -2.209", "Ir 0.000 1.560 2.209", "Ir -1.351 0.780 -2.209", "Ir 2.714 1.567 2.211", "Ir -2.714 -1.567 -2.211", "Ir 0.000 -3.134 2.211", "Ir 2.714 -1.567 -2.211", "Ir -2.714 1.567 2.211", "Ir 0.000 3.134 -2.211", "Ir 1.358 0.784 4.436", "Ir -1.358 -0.784 -4.436", "Ir 0.000 -1.568 4.436", "Ir 1.358 -0.784 -4.436", "Ir -1.358 0.784 4.436", "Ir 0.000 1.568 -4.436", "Ir -4.078 -0.789 2.217", "Ir 2.722 3.137 -2.217", "Ir -2.722 -3.137 2.217", "Ir 4.078 0.789 -2.217", "Ir -1.355 -3.926 -2.217"]}, "run_times": ["r²SCAN relaxation of the perfect crystal, in the DFT code (1 atoms): 14 s on 8 vCPUs (AMD EPYC).", "r²SCAN relaxation of a fault, with single points of it and of the perfect crystal, in the DFT code, in which at least one calculation stopped for want of memory (11 atoms): 489 s on 16 vCPUs (AMD EPYC).", "a search of a guest's sites and forms on the learned potential PET-MAD (132 atoms): 64 s on 16 vCPUs (AMD EPYC).", "r²SCAN runs of the wide cell without a guest, in the DFT code, 2 runs (132 atoms): 115 to 470 s each on 16 vCPUs (AMD EPYC).", "r²SCAN relaxation and single point of a guest at one site, in the DFT code, 5 runs (132 atoms): 1,036 to 2,784 s each on 16 vCPUs (AMD EPYC, Intel Xeon).", "PBEsol search for the perfect crystal's volume, in the DFT code (1 atoms): 5 s on 8 vCPUs (AMD EPYC).", "PBEsol single points on r²SCAN's structures, in the DFT code, 3 runs (132 atoms): 474 to 937 s each on 16 vCPUs (AMD EPYC, Intel Xeon).", "RPBE search for the perfect crystal's volume, in the DFT code (1 atoms): 4 s on 8 vCPUs (AMD EPYC).", "RPBE single points on r²SCAN's structures, in the DFT code, 3 runs (132 atoms): 639 to 1,078 s each on 16 vCPUs (AMD EPYC)."]}